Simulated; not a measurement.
{"formula": "Ti4Nb3", "space_group": "P2_1/m", "property": "orbital make-up of the electronic states", "method": {"name": "r²SCAN, with Löwdin's projections of the states", "program": "our DFT code", "known_error": "In our tests on 61 crystals, our DFT code and VASP agreed within 0.05 eV on a centre and 1 point on a share nine times in ten, but another choice of orbitals often changes a share by 10 to 60% of itself, and typically moves a centre by 0.1 eV, or by 0.3 for an early metal's d and 0.7 for a metal's p."}, "notes": ["Our DFT code projects the states on free atoms' orbitals, made orthogonal by Löwdin's method, and our own script averages over energy, so counts and shares are approximate.", "A shell's centre is the mean energy of the middle 80% of its filled states, over all its element's atoms, and its marks are the means around their 10% and 90% points. Its count includes its share of the bonds, so a formally empty shell has one too.", "Energies are from the Fermi level, and states are counted down to −17 eV. A shell may have gaps between its marks, so its centre is a mean and needn't be a level. Weight in a distant band can pull a mark far out, and the centre too.", "Densities of states are of both spins, and are converged to about 5%, except beside narrow peaks and in dips. Those at the Fermi level are averaged over about 0.1 eV, so beside a steep edge they take in its tail.", "The rest of the states lies in shells that aren't named, such as most elements' outer s, or in no orbital, as between the atoms. Most metals' empty p shells aren't projected on, so their neighbours' counts and shares take in part of that weight.", "The remaining notes are on the crystal's structure and ground state.", "r²SCAN can give a metal moments that are too large, or that the real one lacks, and can choose the wrong order."], "caution": "The crystal's structure or ground state is in some doubt; see the notes after the results.", "values": {"filled_shells": {"Ti 3d": {"electrons_per_atom": 2.9, "centre_eV": -1.14, "lower_mark_eV": -2.6, "upper_mark_eV": -0.2}, "Nb 4d": {"electrons_per_atom": 4.4, "centre_eV": -1.63, "lower_mark_eV": -3.1, "upper_mark_eV": -0.4}}, "states_at_the_fermi_level_per_eV_per_atom": 1.26, "mean_states_per_eV_per_atom_in_ranges_from_the_fermi_level": {"−1.5 to 0 eV": 1.5, "−0.3 to 0 eV": 1.39, "0 to 0.3 eV": 1.23, "0 to 1.5 eV": 0.99}, "shares_at_the_fermi_level_percent": {"Ti 3d": 53, "Nb 4d": 32, "the rest": 14}, "states_at_the_fermi_level_per_eV_per_atom_of_its_element": {"Ti 3d": 1.18, "Nb 4d": 0.95}}, "structure": {"cell": {"a": 7.349, "b": 4.477, "c": 8.149, "beta": 112.81}, "sites": [["Ti", "2e", 0.0835, 0.25, 0.1059], ["Ti", "2e", 0.2203, 0.25, 0.8196], ["Ti", "2e", 0.654, 0.25, 0.9584], ["Ti", "2e", 0.9386, 0.25, 0.3885], ["Nb", "2e", 0.3572, 0.25, 0.5381], ["Nb", "2e", 0.5067, 0.25, 0.254], ["Nb", "2e", 0.7946, 0.25, 0.6729]], "relaxed_in": "r²SCAN", "starting_structure": "a calculated one from the Open Quantum Materials Database"}, "ground_state": {"method": "r²SCAN", "program": "our DFT code", "energy_above_hull_meV_per_atom": 53, "magnetic_order": "antiferromagnetic", "kind_of_order_is_decided_in_this_method": false}, "notes_on_the_results": {"notes": ["Within 1.5 eV of the Fermi level the density of states, per eV and atom and averaged over about 0.1 eV, is highest (1.71) at −0.70 eV. It stays above half of that from −1.48 to +1.03 eV. Within 1.5 eV of the Fermi level it is lowest (0.49) at +1.30 eV.", "The remaining notes are on the crystal's structure and ground state.", "The magnetic order is undecided, since the lowest states are too close to rank with confidence."]}, "run_times": {"this_property": ["Our DFT code, r²SCAN single point with density of states (28 atoms, 120 k-points, 675-point k-mesh for the density of states, spin-polarised): 4.5 min on 16 vCPUs (AMD EPYC)."]}}